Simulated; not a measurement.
{"film": "amorphous In–Zn oxide (In:Zn = 1:5)", "defect": "one H in an oxygen vacancy", "series": "Single H atoms in oxygen vacancies in amorphous In–Zn oxide (In:Zn = 1:5), from site to site", "method": "Plane-wave PAW DFT in our DFT code, at the one k-point (¼, ¼, ¼) and at the film's own fixed lattice. r²SCAN found the structures, with the middle of a smooth cutoff at 330 eV in the searches and then at 540 eV. HSE06, DD-PBE0 and HISS are single points at those structures, at 510 eV. DD-PBE0 has 1/ε∞ = 0.253 of exact exchange, by the film's calculated ε∞, and HISS is a double range-separated hybrid. An even number of electrons was relaxed without spin, and then tested for a lower magnetic state in r²SCAN, but in the hybrids only at saddles with a narrow gap. \"HSE06, relaxed\" is no single point, but has each structure converged again in HSE06. At each charge DFT relaxed starting structures about the site, and for a full shell that stayed there a learned potential proposed more. The lowest form at the site was taken, which needn't be the lowest in the cell. Where hops were searched, it then settled, step by step, into any lower minimum that it reaches with its electrons kept, either over less than 0.2 eV or, if that minimum is no hop away, by a way no higher than its lowest hop. Values are for the settled form unless they say otherwise. Only forms with the H on metal were searched, and a hydroxyl beside trapped electrons may lie lower. Further electrons count as the defect's if a metal within 4.2 Å of the H has a good share of them, so their trap may be a new bond beside it. Some starts at −1 moved metals or an O by 1 to 3 Å to make room for one, and how fast such a form arises is unknown. The learned potential followed up only the first round of those starts, and only where that gave a new or lower form. A formation energy has the Fermi level at the conduction edge, counts O from ½O₂ and H from ½H₂ at rest, and has Kumagai and Oba's correction for a charge's images. A level (q/q′) is the Fermi level at which those charges tie. Levels are counted from the same method's conduction edge in the perfect cell, with its atoms at rest, so a negative one is in the gap and a positive one in the band. That edge is at Γ, from a 2×2×2 mesh. Electrons that spread over more than a quarter of the atoms are the band's, and give no value. Atoms' shares and charges, lengths and harmonic wavenumbers are r²SCAN's. A free energy adds the ideal gas and three modes for each atom that comes or goes, and no other change in the film's vibrations or edges. To see whether the glass itself had relaxed, each full shell's form was undone, with any missing O put back in the best of up to 25 holes. A form one hop away wasn't, and may include such a gain. It's the end of one of the lowest few hops, and others may end lower. In, Ga and Zn count as bonded to O within 2.65, 2.35 and 2.5 Å, and to H within 2.45, 2.2 and 2.25. A bond to O is broken or made if it passes that by 0.15 Å on both sides. Coordinates are in Å from the O, the vacant site, the H or the middle of two H.", "film's_making": "The film is modelled by 6 cubic, periodic and stoichiometric cells of 150 atoms, with no surface and no hydrogen of their own. A learned potential cooled each from a melt, at 30 K/ps from 1,900 to 700 K, at no pressure. Most compositions were cooled more slowly, but those like this one then tend to crystallise. 2 more of this film's cells were dropped for beginning to crystallise. r²SCAN relaxed the cells to zero pressure, though a cube keeps a shear stress of about 1 GPa, and aged them: it put a vacancy (neutral, and +2) or a proton at each O, or a hydride beside each metal atom, relaxed, undid that and relaxed again, and kept any form that was over 0.04 eV lower with no O–O or metal–metal bond. A wider search can still find lower ones. A sputtered or ALD film isn't made so, and its structure may differ.", "known_errors": "At 34 sites r²SCAN's search was repeated with twice the effort and another seed. Of their 60 forms, 49 kept their energy within 0.05 eV. Seven came out lower, by up to 0.4 eV (about 30% of r²SCAN's gap), and four higher, by up to 0.75. Forms in five compositions were relaxed again in cells eight times as large, in r²SCAN at the lower cutoff and with no new search. Some bare vacancies then gave their electrons to the band, and fell by 0.4 to 1.5 eV (30% of r²SCAN's gap or more), so the small cell can hold forms that a film wouldn't. They were all three neutral ones whose filled level lay within 0.3 eV of the conduction edge, three of 13 from there to 0.7, and seven of nine at +1 within 0.6, but none of 13 deeper forms. With electrons kept at the defect, 39 levels moved by 0.05 eV (root mean square; 4% of that gap), and 81 formation energies by 0.06, but 20 others, in which more than five atoms move over 0.5 Å, by 0.18 (15%). At the same structures, 16 r²SCAN levels differed in VASP by 0.04 eV, and 40 formation energies by 0.07 (root mean squares; 3 and 5% of the gap). From each method's conduction edge, 29 levels lay on average 0.57 eV higher in r²SCAN than in the RPA with G₀W₀'s edge, and 0.40 higher in HSE06 (19 and 14% of G₀W₀'s gap). DD-PBE0's and HISS's differed from the RPA's by 2 and 5% of it (root mean squares), though their gaps are 17% wider. Those tests were made before starts that rearrange the film were added at −1. With about twice the starts, that form's energy then stayed within 0.05 eV at 11 of 16 sites, fell at two, by up to 0.7 eV (about half of r²SCAN's gap), and rose at three, by up to 0.5. In cells eight times as large, 20 forms with two electrons trapped beside one H were relaxed again too. Five of the nine whose filled level lay over r²SCAN's conduction edge or within 0.3 eV of it gave them to the band, but none of 11 deeper ones. With their electrons kept, their levels moved by 0.05 eV (root mean square; 3% of r²SCAN's gap). ", "lab_check": "We found no measured thermodynamic level or formation energy of this defect in an amorphous film, so those and their trends with composition are unchecked. In crystalline ZnO, r²SCAN makes H on an O site a shallow donor, as is observed. Five of hydrogen's harmonic wavenumbers in crystalline ZnO and In₂O₃ were 5.3% from measured ones in r²SCAN (root mean square, with the stretches' anharmonicity taken out), which just misses our bar of 5%. This defect's two were 8% low and 5% high. HSE06's gap of amorphous InGaZnO₄ is 21% under measured ones, and DD-PBE0's and HISS's are 8 to 9% over.", "cell": {"atoms": "In12 Zn60 O78", "side_Å": 12.22, "film's_density_g/cm³": 5.92}, "site": "cell 6, site 99 (InZn3), an O that was chosen at random, apart from its cell's others", "that_O_in_the_perfect_film": {"its_metals_(and_how_many_O_each_has)": "Zn at 1.89 Å (3 O), Zn at 2.04 Å (4 O), In at 2.18 Å (5 O), Zn at 2.23 Å (5 O)", "Bader_charge_e": -1.26, "electron's_potential_energy_over_the_mean_at_O_eV": -0.09, "atoms_within_3.5_Å_xyz": "O 0.00 0.00 0.00; Zn 0.84 -1.55 0.68; Zn 1.11 1.71 0.16; In -1.90 1.02 0.35; Zn -1.36 -1.37 -1.12; O 0.62 -1.80 -1.96; O -0.65 2.74 0.14; O -1.73 0.37 2.39; Zn 2.31 -1.06 -1.72; O 1.60 1.65 2.09; O -2.22 -2.15 0.50; O -2.91 0.07 -1.25; Zn -0.13 1.35 2.99; O 0.27 -2.35 2.39"}, "cell's_gap_eV": {"r²SCAN": 0.99, "HSE06": 2.12, "DD-PBE0": 2.84, "HISS": 3.03, "HSE06, relaxed": 2.14}, "calculated_static_permittivity_in_the_correction": 12.1, "charges": [{"charge": "+1", "starting_structures": "28", "hydrogen_is": "H on metal", "hydrogen": [{"nearest_O_Å": 2.537, "its_metals": "Zn at 1.61 Å (3 O), Zn at 1.73 Å (3 O)", "Bader_charge_e": -0.41}], "from_the_chosen_site_Å": 1.13, "film's_change": {"furthest_move": "Zn by 1.10 Å", "move_over_0.5_Å": "4 Zn and 4 O", "bonds_broken": "1 In–O and 4 Zn–O", "bonds_made": "1 In–O and 6 Zn–O"}, "atoms_within_3.5_Å_xyz": "H 0.00 0.00 0.00; Zn 0.85 -1.19 -0.66; Zn 0.52 1.60 -0.40; O 0.86 1.86 1.49; O -1.27 2.32 -0.61; O -0.30 -1.55 -2.25; Zn -1.01 1.54 2.13; O 2.57 -0.39 -1.56; O -2.59 0.52 1.50; O 1.83 -2.61 0.14; Zn 1.05 -0.15 -3.06; In -2.99 1.22 -0.48; Zn 2.35 0.82 2.14; Zn -2.28 -1.41 -1.90; O -0.67 -2.47 2.26; Zn 1.29 -2.49 2.05", "H's_wavenumbers_cm⁻¹": [1676, 976, 532], "formation_energy_eV": {"r²SCAN": 2.43, "HSE06": 2.54, "DD-PBE0": 2.86, "HISS": 3.16, "HSE06, relaxed": 2.56}, "of_which_the_images'_correction_in_r²SCAN_eV": 0.11, "to_add_for_a_free_energy_eV": {"note": "Those two gases can't be in equilibrium together. In H₂, water sets a far lower potential for O, which wasn't calculated."}}, {"charge": "0", "starting_structures": "11, of which 8 gave electrons to the conduction band", "hydrogen_is": "H on metal", "hydrogen": [{"nearest_O_Å": 2.91, "its_metals": "Zn at 1.67 Å (2 O), Zn at 1.78 Å (3 O)", "Bader_charge_e": -0.42}], "trapped_electrons": {"of_the_highest_filled_level": "Zn with 3 O has 15% (and gains 0.23 e), Zn with 2 O has 12% (and gains 0.33 e), Zn with 3 O has 6% (and gains 0.14 e)", "closest_of_those_metals": "Zn–Zn at 2.87 Å, against 3.31 in the perfect film"}, "from_the_chosen_site_Å": 1.0, "film's_change": {"furthest_move": "O by 2.29 Å", "move_over_0.5_Å": "6 O, 4 Zn and 2 In", "bonds_broken": "2 In–O and 6 Zn–O", "bonds_made": "3 In–O and 4 Zn–O"}, "trapped_electrons'_Kohn–Sham_level_eV": {"r²SCAN": 0.32, "HSE06": -0.12, "DD-PBE0": -0.77, "HISS": -0.55, "HSE06, relaxed": -0.24}, "formation_energy_eV": {"r²SCAN": 4.91, "HSE06": 4.98, "DD-PBE0": 5.0, "HISS": 5.29, "HSE06, relaxed": 4.97}}, {"charge": "−1", "starting_structures": "108, of which 76 gave electrons to the conduction band, 4 trapped their charge elsewhere in the film and 2 went to another place or bonding", "hydrogen_is": "H on metal", "hydrogen": [{"nearest_O_Å": 2.658, "its_metals": "Zn at 1.63 Å (3 O), Zn at 1.68 Å (3 O)", "Bader_charge_e": -0.46}], "trapped_electrons": {"of_the_highest_filled_level": "In with 3 O has 24% (and gains 0.84 e), Zn with 3 O has 13% (and gains 0.27 e)", "closest_of_those_metals": "In–Zn at 2.54 Å, against 2.85 in the perfect film"}, "from_the_chosen_site_Å": 1.09, "film's_change": {"furthest_move": "O by 1.16 Å", "move_over_0.5_Å": "3 O and 3 Zn", "bonds_broken": "2 In–O and 2 Zn–O", "bonds_made": "1 In–O and 4 Zn–O"}, "atoms_within_3.5_Å_xyz": "H 0.00 0.00 0.00; Zn 0.28 1.60 0.13; Zn -0.12 -1.68 0.02; Zn 1.09 -0.33 -2.25; O -0.29 -1.75 -1.98; O 0.63 1.65 2.02; O 2.66 -0.18 -1.08; O -1.50 2.53 -0.07; In -2.83 0.79 -0.06; O -0.83 -2.33 1.78; O 1.57 -2.62 0.50; O 1.65 2.61 -0.81; O 0.28 1.50 -2.87; Zn -1.18 1.31 2.73; O -2.69 0.28 2.11; Zn 2.14 0.62 2.68", "H's_wavenumbers_cm⁻¹": [1835, 539, 474], "trapped_electrons'_Kohn–Sham_level_eV": {"r²SCAN": 0.16, "HSE06": -0.45, "DD-PBE0": -1.13, "HISS": -0.95, "HSE06, relaxed": -0.52}, "formation_energy_eV": {"r²SCAN": 4.24, "HSE06": 3.82, "DD-PBE0": 3.52, "HISS": 3.78, "HSE06, relaxed": 3.8}, "of_which_the_images'_correction_in_r²SCAN_eV": 0.12, "to_add_for_a_free_energy_eV": {"note": "Those two gases can't be in equilibrium together. In H₂, water sets a far lower potential for O, which wasn't calculated."}}], "level_(+1/−1)_from_the_conduction_edge_eV": {"r²SCAN": 0.91, "HSE06": 0.64, "DD-PBE0": 0.33, "HISS": 0.31, "HSE06, relaxed": 0.62}, "stable_charge_at_the_conduction_edge,_before_any_hop": {"r²SCAN": "+1", "HSE06": "+1", "DD-PBE0": "+1", "HISS": "+1", "HSE06, relaxed": "+1"}, "those_methods_agree_on_it": true, "notes": ["At charge 0, in r²SCAN, HSE06, HISS and relaxed HSE06, the highest filled level lies over the conduction edge or within 0.6 eV of it, so in a larger cell the band may take its electrons.", "At charge 0, the form given is a separate and much higher structure, and not the lowest charge's form with one electron fewer, so no level is taken from it.", "At charge −1, in r²SCAN, the highest filled level lies over the conduction edge or within 0.3 eV of it, so in a larger cell the band may take its electrons."], "note_on_the_runs": "A run of rough relaxations has up to four, with the time of all and the steps of the longest.", "run_times": ["rough r²SCAN relaxations of a search, in our DFT code, 21 runs (150 atoms): 28 to 568 s each on 8 vCPUs (AMD EPYC, Intel Xeon).", "relaxations with a learned potential, and not DFT (150 atoms): 5 s on one shared H100.", "rough r²SCAN relaxations of a search, in our DFT code, 52 runs (150 atoms): 84 to 2,979 s each on 4 vCPUs (AMD EPYC, AMD EPYC 9755, Intel Xeon).", "r²SCAN relaxation and single point, in our DFT code, 7 runs (150 atoms): 115 to 281 s each on 8 vCPUs (AMD EPYC, AMD EPYC 9755, Intel Xeon).", "single points in HSE06, DD-PBE0, HISS, with the search for lower states, in our DFT code, 4 runs (150 atoms): 39 to 120 s each on one H100.", "HSE06 relaxation and single point, in our DFT code, 4 runs (150 atoms): 22 to 48 s each on one H100.", "r²SCAN force constants by finite differences, in our DFT code, 3 runs (150 atoms): 202 to 421 s each on 8 vCPUs (AMD EPYC 9755, Intel Xeon).", "the molecule O₂ in each method, in our DFT code (2 atoms): 44 s on one H200.", "the molecule H₂ in each method, in our DFT code (2 atoms): 64 s on one H200.", "single points in HSE06, DD-PBE0, HISS, with the search for lower states, in our DFT code (150 atoms): 672 s on 16 vCPUs (Intel Xeon).", "HSE06 relaxation and single point, in our DFT code (150 atoms): 268 s on 16 vCPUs (AMD EPYC).", "single points in r²SCAN, HSE06, DD-PBE0, HISS, with the search for lower states, in our DFT code (150 atoms): 3,629 s on 16 vCPUs (AMD EPYC).", "single points in HSE06, with the search for lower states, in our DFT code (150 atoms): 1,256 s on 16 vCPUs (AMD EPYC)."]}